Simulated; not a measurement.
{"formula": "TlBa2SbO6", "space_group": "Fm-3m", "property": "Seebeck coefficient against doping and temperature", "of": {"carriers": "holes"}, "method": {"name": "Boltzmann equation at a constant relaxation time, on r²SCAN's bands with spin–orbit coupling", "program": "The DFT code and BoltzTraP2 26.3.1", "known_error": "In our tests on 18 doped crystals with gaps under 1 eV in r²SCAN, it missed 76 measured coefficients by 24 μV/K in the median, and nine in ten by under 100."}, "notes": ["BoltzTraP2 interpolated the bands from 75 k-points that symmetry leaves distinct, and misses further points near the edges by about 2 meV.", "The undoped values hang on the gap, and the coefficient above all on the assumption that electrons and holes have the same relaxation time.", "Each mass is that of one parabolic band with as many holes and the same conductivity or Seebeck coefficient. Those are of the holes alone, and count the undoped crystal's own among them.", "While one sign of carrier conducts, the coefficient depends on how the relaxation time changes with energy, and not on its length. The second set of values has scattering in proportion to the density of states, which in doped crystals missed measurements by more, nearly always falling short, and sometimes had the wrong sign.", "Doping only moves the Fermi level in the static crystal's bands, which is crude at 10²¹ per cm³. Phonon drag and polarons are left out, and whether the crystal can be so doped or so heated isn't calculated."], "caution": "Some of these results are doubtful; see the notes after them.", "values": {"net_doping_per_cm3": [1e+18, 1e+19, 1e+20, 1e+21], "seebeck_coefficient_microvolt_per_K": {"300 K": [118, 538, 357, 172], "600 K": [-132, -71, 363, 241], "900 K": [-104, -96, 95, 265]}, "seebeck_coefficient_with_scattering_by_density_of_states_microvolt_per_K": {"300 K": [-397, -431, 225, 130], "600 K": [-130, -168, -298, -33], "900 K": [-89, -98, -162, -263]}, "conductivity_over_relaxation_time_1e18_per_ohm_m_s": {"300 K": [0.027, 0.12, 1.2, 11], "600 K": [1.1, 0.75, 1.2, 10], "900 K": [3.5, 3.1, 2.1, 9.1]}, "undoped_seebeck_coefficient_microvolt_per_K": {"300 K": -275, "600 K": -135, "900 K": -105}, "undoped_seebeck_coefficient_with_scattering_by_density_of_states_microvolt_per_K": {"300 K": -282, "600 K": -126, "900 K": -88}, "undoped_conductivity_over_relaxation_time_1e18_per_ohm_m_s": {"300 K": 0.059, "600 K": 1.2, "900 K": 3.5}, "undoped_carriers_of_each_sign_per_cm3": {"300 K": 2.5e+17, "600 K": 5.6e+18, "900 K": 1.9e+19}, "fermi_level_below_the_valence_band_top_eV": {"300 K": [-0.15, -0.1, -0.03, 0.04], "600 K": [-0.28, -0.24, -0.13, -0.01], "900 K": [-0.38, -0.36, -0.25, -0.07]}, "conductivity_mass_in_electron_masses": {"300 K": [2.4, 2.4, 2.4, 2.5], "600 K": [2.7, 2.7, 2.7, 2.7], "900 K": [3.1, 3.1, 3.1, 3.2]}, "seebeck_mass_in_electron_masses": {"300 K": [7.4, 7.4, 7.4, 7.5], "600 K": [7.0, 7.0, 6.9, 6.8], "900 K": [6.2, 6.2, 6.2, 6.0]}, "highest_power_factor_over_relaxation_time_1e10_W_per_m_K2_s": {"300 K": 34, "600 K": 60, "900 K": 64}, "doping_at_that_power_factor_per_cm3": {"300 K": 1e+21, "600 K": 1e+21, "900 K": 1e+21}, "seebeck_coefficient_at_that_power_factor_microvolt_per_K": {"300 K": 172, "600 K": 241, "900 K": 265}, "gap_of_these_bands_eV": 0.23}, "structure": {"cell": {"a": 8.42}, "sites": [["Tl", "4a", 0, 0, 0], ["Ba", "8c", 0.25, 0.25, 0.25], ["Sb", "4b", 0.5, 0.5, 0.5], ["O", "24e", 0.2642, 0, 0]], "relaxed_in": "r²SCAN", "starting_structure": "a calculated one from the Open Quantum Materials Database"}, "ground_state": {"method": "r²SCAN", "program": "dft", "energy_above_hull_meV_per_atom": 5, "magnetic_order": "none"}, "notes_on_the_results": {"notes": ["The undoped crystal's own electrons and holes change the coefficient by 10 μV/K or more up to 10¹⁹ per cm³ at 300 K, up to 10²⁰ at 600 K and up to 10²¹ at 900 K, and the second set's often at heavier doping and lower temperature too. Those values, of which some even have their sign reversed, hang on the gap, and on giving electrons and holes the same relaxation time. r²SCAN usually makes a gap too narrow. HSE06 gives these bands a gap of 1.10 eV.", "The bands have a gap of 0.23 eV, against a gap of 0.21 eV without spin–orbit coupling.", "Within 0.3 eV of their top, the valence bands have maxima at Γ (one valley, shared by 2 bands), at Γ (one valley, 0.02 eV lower) and at Γ (one valley, shared by 2 bands, 0.17 eV lower).", "The highest power factor is sought among the dopings of 10¹⁷ to 10²¹ per cm³ that give the coefficient the carriers' own sign, and leave the Fermi level within 0.5 eV of the gap. At 300, 600 and 900 K it is still rising at one of those limits.", "The remaining notes are on the crystal's structure and ground state.", "The crystal lies 5 meV per atom above another structure of this formula, one built by analogy with a form of Ba₂LaSbO₆, in space group R-3.", "In r²SCAN, a gap as narrow as this crystal's is often half the real one, or less."]}, "run_times": {"this_property": ["r²SCAN+SOC single point with band energies, 2 runs (10 atoms, 5×5×5 k-mesh): 8 s (bands at 20 k-points) and 21 s (bands at 66 k-points) on 16 vCPUs (AMD EPYC).", "r²SCAN+SOC single point with band energies, 2 runs (10 atoms, 5×5×5 k-mesh): 11 s (bands at 7 k-points) and 13 s (bands at 10 k-points) on 4 vCPUs (AMD EPYC).", "BoltzTraP2, band interpolation and Boltzmann transport (10 atoms, 12 bands, 75 irreducible k-points): 12 s on 4 vCPUs (AMD EPYC).", "BoltzTraP2, band interpolation and search for valleys (10 atoms, 12 bands, 75 irreducible k-points): 10 s on 4 vCPUs (AMD EPYC).", "Together these used 11 vCPU-minutes."]}}